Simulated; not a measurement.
{"formula": "Ti5Nb2Mo2", "space_group": "C2/m", "property": "relaxed structure and formation energy", "method": {"name": "r²SCAN", "program": "dft", "known_error": "On alloys and other crystals with few anions or none in our tests, it missed measured formation enthalpies by 0.05 eV per atom and volumes by 1.5% on average. Its competing phases and elements may have used any of our builds. Put on one zero, their energies agreed within 0.13 meV per atom in nine of ten, but about one magnetic run in fifty ended in another state."}, "notes": ["A learned potential took the relaxation's first steps, and DFT finished it. No distortion of lower symmetry was looked for, except any that an order of spins or orbitals brings, so the crystal may be unstable against one.", "The hull is built from a list of measured and predicted phases of these elements, in the same method. Most of those were relaxed by a learned potential and then loosely by DFT, which in a few left the potential's cell as it was.", "In our tests the cohesive energies of 22 transition metals missed by 0.4 eV per atom on average, and a compound carries its elements' errors in proportion.", "The states at the Fermi level are averaged over about 0.1 eV.", "A label such as Ti1 counts that element's sites, in the structure's order.", "The formation energy is relative to ω-Ti (lower in r²SCAN than its usual form), bcc Nb and bcc Mo.", "Our list of phases has no other structure of this formula, so none was compared."], "structure": {"cell": {"a": 9.714, "b": 4.535, "c": 7.032, "beta": 102.16}, "sites": [["Ti", "2a", 0, 0, 0], ["Ti", "4i", 0.1221, 0, 0.655], ["Ti", "4i", 0.4288, 0, 0.6616], ["Nb", "4i", 0.3286, 0, 0.0199], ["Mo", "4i", 0.2211, 0, 0.3288]], "relaxed_in": "r²SCAN", "before_relaxation": {"source": "a calculated one from the Alexandria database", "space_group": "C2/m", "cell": {"a": 9.733, "b": 4.557, "c": 7.026, "beta": 102.28}, "sites": [["Ti", "2a", 0, 0, 0], ["Ti", "4i", 0.122, 0, 0.6556], ["Ti", "4i", 0.4296, 0, 0.6611], ["Nb", "4i", 0.3304, 0, 0.0168], ["Mo", "4i", 0.221, 0, 0.3295]]}}, "values": {"formation_energy_eV_per_atom": -0.038, "energy_above_hull_meV_per_atom": 25, "cohesive_energy_eV_per_atom": 5.32, "band_gap_eV": 0.0, "states_at_fermi_level_per_eV_per_atom": 1.25, "unenhanced_sommerfeld_coefficient_mJ_per_K2_per_mol_of_atoms": 2.94, "density_g_per_cm3": 6.77, "volume_Å3_per_atom": 16.82, "magnetic_order": "none", "dimensions_of_bonding": 3, "is_polar": false, "nearest_neighbours_Å": {"Nb–Mo": 2.6, "Ti–Mo": 2.67}, "neighbours": {"Ti1": "2 Mo at 2.80 Å, 6 Nb (4 at 2.83 and 2 at 3.17 Å) and 6 Ti (2 at 2.92 and 4 at 3.25 Å)", "Ti2": "4 Mo (1 at 2.67, 2 at 2.72 and 1 at 3.36 Å), 7 Ti at 2.86 to 3.14 Å and 3 Nb (1 at 2.90 and 2 at 3.18 Å)", "Ti3": "4 Mo (2 at 2.70, 1 at 2.75 and 1 at 3.39 Å), 2 Nb at 2.89 Å and 8 Ti at 2.90 to 3.25 Å", "Nb": "3 Mo (1 at 2.60 and 2 at 3.30 Å), 3 Nb (2 at 2.71 and 1 at 3.40 Å) and 8 Ti at 2.83 to 3.18 Å", "Mo": "3 Nb (1 at 2.60 and 2 at 3.30 Å), 9 Ti (7 at 2.67 to 2.80 and 2 at 3.36 to 3.39 Å) and 2 Mo at 3.27 Å"}, "lowest_mixture_of_other_formulas": [{"formula": "Ti", "share_of_atoms": 0.407}, {"formula": "Nb3Mo2", "space_group": "I4/mmm", "share_of_atoms": 0.37, "formation_energy_eV_per_atom": -0.117, "structure_is_from": "Alexandria"}, {"formula": "Ti2Mo", "space_group": "C2/m", "share_of_atoms": 0.222, "formation_energy_eV_per_atom": -0.087, "structure_is_by_analogy": true}], "energy_above_that_mixture_meV_per_atom": 25}, "notes_on_the_results": {"notes": ["The relaxed crystal is itself among the listed phases, one from Alexandria.", "No lower state came from starting with parallel or opposed spins."]}, "run_times": {"relaxation_and_ground_state": ["The learned potential PET-MAD, first guess at the structure, which DFT may not use (9 atoms): 11 s on 4 vCPUs (AMD EPYC).", "r²SCAN single point, 17 runs (9 atoms): from 10 s (200 k-points, light settings) to 71 s (200 k-points, spin-polarised, light settings) on 4 vCPUs (AMD EPYC), summing to 10 min.", "r²SCAN single point, 5 runs: from 12 s (9 atoms, 648 k-points) to 29 s (18 atoms, 120 k-points, spin-polarised, light settings) on 16 vCPUs (AMD EPYC), summing to 94 s.", "r²SCAN relaxation (9 atoms, 240 k-points, 6 steps): 14 s on 16 vCPUs (AMD EPYC).", "r²SCAN single point with band energies (9 atoms, 300 k-points, bands at 424 k-points): 14 s on 16 vCPUs (AMD EPYC).", "Together these used 75 vCPU-minutes."]}}